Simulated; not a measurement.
{"formula": "ZnAl2Cl8", "space_group": "C2/m", "property": "relaxed structure and formation energy", "method": {"name": "r²SCAN+rVV10", "program": "dft", "known_error": "On crystals of molecules or chains in our tests, it missed measured formation enthalpies by 0.07 eV per atom and volumes by 3% on average. Its competing phases and elements may have used any of our builds. Put on one zero, their energies agreed within 0.13 meV per atom in nine of ten, but about one magnetic run in fifty ended in another state."}, "notes": ["The hull is built from a list of measured and predicted phases of these elements, in the same method. Most of those were relaxed by a learned potential and then loosely by DFT, which in a few left the potential's cell as it was.", "A label such as Cl1 counts that element's sites, in the structure's order.", "The formation energy is relative to hcp Zn, fcc Al and Cl₂ molecules.", "The gap of a halide in r²SCAN+rVV10 is typically 25 to 35% too narrow, by our tests."], "caution": "Some of these results are doubtful; see the notes after them.", "structure": {"cell": {"a": 12.563, "b": 7.513, "c": 5.877, "beta": 92.57}, "sites": [["Zn", "2a", 0, 0, 0], ["Al", "4i", 0.1762, 0, 0.6272], ["Cl", "4i", 0.1674, 0, 0.2596], ["Cl", "4i", 0.3376, 0, 0.7325], ["Cl", "8j", 0.0858, 0.22, 0.7651]], "relaxed_in": "r²SCAN+rVV10", "before_relaxation": {"source": "a calculated one from the Alexandria database", "space_group": "C2/m", "cell": {"a": 11.993, "b": 9.693, "c": 6.012, "beta": 93.37}, "sites": [["Zn", "2a", 0, 0, 0], ["Al", "4i", 0.1934, 0, 0.6472], ["Cl", "4i", 0.1778, 0, 0.2862], ["Cl", "4i", 0.363, 0, 0.7534], ["Cl", "8j", 0.0971, 0.1713, 0.7831]]}}, "values": {"formation_energy_eV_per_atom": -1.699, "energy_above_hull_meV_per_atom": 39, "cohesive_energy_eV_per_atom": 3.49, "band_gap_eV": 4.91, "gap_is_direct": true, "least_direct_gap_eV": 4.91, "density_g_per_cm3": 2.41, "volume_Å3_per_atom": 25.19, "magnetic_order": "none", "dimensions_of_bonding": 1, "is_polar": false, "nearest_neighbours_Å": {"Al–Cl": 2.09, "Zn–Cl": 2.44}, "neighbours": {"Zn": "6 Cl (4 at 2.44 and 2 at 2.54 Å) [ZnCl₆ octahedron, angles 85 to 95°]", "Al": "4 Cl (1 at 2.09, 1 at 2.16 and 2 at 2.18 Å) [AlCl₄ tetrahedron, angles 98 to 114°]", "Cl1": "1 Al at 2.16 Å and 1 Zn at 2.54 Å (Al–Cl–Zn 127°)", "Cl2": "1 Al at 2.09 Å", "Cl3": "1 Al at 2.18 Å and 1 Zn at 2.44 Å (Al–Cl–Zn 87°)"}, "shortest_distances_of_other_pairs_Å": {"Zn–Al": 3.18}, "lowest_mixture_of_other_formulas": [{"formula": "AlCl3", "space_group": "C2/m", "share_of_atoms": 0.727, "formation_energy_eV_per_atom": -1.856, "structure_is_from": "the Materials Project"}, {"formula": "ZnCl2", "space_group": "P4_2/nmc", "share_of_atoms": 0.273, "formation_energy_eV_per_atom": -1.424, "structure_is_from": "the Materials Project"}], "energy_above_that_mixture_meV_per_atom": 39}, "notes_on_the_results": {"notes": ["DFT reaches this structure both by itself and after a learned potential has taken the relaxation's first steps. No distortion of lower symmetry was looked for, except any that an order of spins or orbitals brings, so the crystal may be unstable against one.", "The crystal's relaxation moved far from the starting structure.", "Through its 6 Cl, Zn shares edges with 2 Al, and corners with 2 Al. Through its 4 Cl, Al shares an edge with 1 Zn, and a corner with 1 Zn.", "The strongest bonds, judged by their lengths, form chains, and the shortest contact between those is Cl–Cl at 3.72 Å.", "Another structure of this formula, one built by analogy with a form of MgAl₂Cl₈, in space group C2/c, lies 6 meV per atom below the crystal. That structure has a formation energy of −1.705 eV per atom and 24.8 Å³ per atom, and is listed with 22 atoms in its primitive cell. On its own mesh of k-points, that structure's gap is 4.9 eV in r²SCAN+rVV10.", "No moments survive from a start with parallel spins.", "The band gap is direct, at Γ."]}, "run_times": {"relaxation_and_ground_state": ["The learned potential PET-MAD, first guess at the structure, which DFT may not use (11 atoms): 19 s on 4 vCPUs (AMD EPYC).", "r²SCAN+rVV10 single point, 2 runs (11 atoms, 30 k-points, spin-polarised): 7 to 14 s each on 4 vCPUs.", "r²SCAN+rVV10 relaxation, 2 runs (11 atoms): 5 s (150 k-points, 2 steps) and 12 s (30 k-points, 8 steps) on 16 vCPUs.", "r²SCAN+rVV10 relaxation, 2 runs (11 atoms): 8 s (24 k-points, 2 steps) and 9 s (16 k-points, 8 steps) on 4 vCPUs.", "r²SCAN+rVV10 single point with band energies (11 atoms, 30 k-points, bands at 77 k-points): 6 s on 16 vCPUs (AMD EPYC).", "r²SCAN+rVV10 single point with band energies (11 atoms, 30 k-points, bands at 5 k-points): 13 s on 4 vCPUs (Intel Xeon).", "Together these used 11 vCPU-minutes."]}}